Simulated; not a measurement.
{"material": "amorphous Ta₈₇Hf₇Ti₆ oxide", "family": "optical oxide films and glasses", "design": {"base": "Ta", "second": "Hf", "second_percent": 7, "third": "Ti", "third_percent": 6, "fourth": null, "fourth_percent": 0}, "nominal_atomic_percent": {"Hf": 2.04, "O": 70.89, "Ta": 25.33, "Ti": 1.75}, "method": "One cell of this glass, which learned potentials quenched from the melt and DFT then relaxed. One cell's values scatter about the glass's. Springs kept the hot anions from pairing. So fast a quench leaves more disorder than a real glass has, and the composition may really crystallise or unmix. VASP then calculated the cells in r²SCAN+rVV10 at one k-point, without spin. A cell counts as relaxed if no force is over 0.15 eV/Å. A learned potential proposes how the ions follow a strain or a field, and directions in which it slides are pinned. That can leave one cell's modulus a fifth too high. The moduli are Voigt's averages, an upper bound. Neighbours are counted within 1.32 times the cation's usual distance to its three nearest anions, and their means are over the cations. The mean bond length averages each kind of bond's median. The formation energy is from the elements' crystals and molecules, whose runs had their own cutoff and k-meshes, with no correction. The electrons' responses are plain r²SCAN's. The spectrum is of independent electrons on a finer mesh, with the empty bands raised by HSE06's shift. Tauc's line is fitted where α is 30,000 to 200,000 per cm, and no gap is given where it ends well below the cells' lowest transitions. The index is at 633 nm, from ε∞ in a finite field, with that spectrum's dispersion.", "check_against_measurements": {"summary": "Against measurements on dense films and bulk glasses of oxides and oxynitrides, this method's mean error, and its root-mean-square error in a change, were: density 1% low and 5% (45 cases); Young's modulus 18% low and 21% (29 cases); index 1% high and 3% (34 cases); dielectric constant κ 3% low and 37% (76 cases); Tauc gap 13% low and 23% (31 cases, and 1 with no value). Over amorphous materials of all sorts, they were 1% high and 2% for 50 bond lengths, and 1% high and 13% for 53 coordination numbers. No formation energy or thermal conductivity was compared.", "properties": {"density": {"bar": "met", "least_change_taken_as_resolved": "12%"}, "Young's modulus": {"bar": "missed, with an error in a change of 21% (23% among films), against a bar of 11% and 64% for predicting no change", "least_change_taken_as_resolved": "26%"}, "refractive index": {"bar": "missed, with an error in a change of 4.1% among films, against a bar of 3.5% and 19% for predicting no change", "least_change_taken_as_resolved": "7%"}, "dielectric constant κ": {"bar": "missed, with an error in a change of 37% (45% among films), against a bar of 15% and 90% for predicting no change", "least_change_taken_as_resolved": "57%"}, "Tauc gap": {"bar": "missed, with an error in a change of 23%, against a bar of 9% and 39% for predicting no change", "least_change_taken_as_resolved": "26%"}, "mean bond length": {"bar": "missed, with an error in a change of 2.7% among films, against a bar of 2% and 22% for predicting no change", "least_change_taken_as_resolved": "4%"}, "mean coordination number": {"bar": "missed, with an error in a change of 13% (15% among films), against a bar of 10% and 69% for predicting no change", "least_change_taken_as_resolved": "17%"}}}, "atoms_in_the_cell": {"Hf": 2, "O": 71, "Ta": 26, "Ti": 1}, "density_g_per_cm3": 7.311, "youngs_modulus_gpa": 80.487, "mean_coordination": 5.586, "mean_bond_length_angstrom": 1.954, "formation_energy_ev_per_atom": -3.043, "static_dielectric_constant": 16.023, "refractive_index": 2.076, "tauc_gap_ev": 4.725, "bulk_modulus_gpa": 59.164, "shear_modulus_gpa": 31.606, "electronic_dielectric_constant": 4.14, "hse06_gap_between_levels_at_gamma_ev": 4.624, "failures": [], "structure_from_the_learned_potential": {"cubic_cell_side_angstrom": 11.251, "positions_angstrom": {"Hf": [[7.309, 6.531, 2.007], [0.087, 10.463, 6.793]], "O": [[4.307, 7.257, 8.207], [8.423, 0.197, 4.109], [10.878, 8.931, 5.483], [4.734, 3.828, 8.784], [5.366, 0.921, 9.678], [1.078, 9.743, 9.065], [0.512, 6.753, 6.119], [5.826, 7.145, 4.472], [5.052, 3.291, 11.194], [8.264, 4.985, 9.716], [6.082, 10.241, 3.201], [2.642, 2.304, 0.613], [1.965, 9.472, 6.6], [9.917, 2.803, 3.867], [3.525, 10.675, 4.482], [7.201, 3.355, 8.331], [4.808, 0.551, 1.187], [8.568, 6.718, 0.532], [4.794, 1.396, 3.672], [9.89, 8.552, 10.395], [2.878, 6.601, 2.575], [8.397, 7.524, 5.845], [5.127, 7.932, 11.013], [1.836, 11.21, 1.957], [3.727, 9.213, 1.865], [3.882, 0.511, 7.478], [0.238, 10.64, 0.194], [10.938, 5.941, 2.369], [6.945, 2.532, 2.568], [9.775, 6.176, 8.063], [6.903, 4.765, 0.714], [1.385, 8.967, 3.651], [10.295, 0.212, 8.233], [10.98, 6.089, 10.642], [8.447, 4.887, 6.215], [3.367, 4.514, 4.305], [7.732, 8.434, 2.404], [0.928, 3.217, 7.072], [7.475, 2.463, 5.28], [1.2, 4.384, 1.281], [10.042, 10.027, 2.461], [7.602, 11.184, 1.134], [7.66, 7.592, 9.222], [9.171, 0.051, 10.421], [10.321, 3.542, 9.001], [5.233, 6.515, 2.034], [4.867, 2.688, 5.803], [6.552, 9.875, 10.092], [0.844, 8.174, 1.15], [5.815, 5.9, 9.494], [5.822, 0.13, 6.064], [2.955, 4.923, 6.848], [0.087, 2.154, 1.724], [10.748, 0.57, 5.524], [1.404, 0.662, 7.63], [7.436, 0.409, 8.408], [8.176, 5.804, 3.596], [0.725, 4.192, 4.295], [5.883, 4.718, 4.027], [4.24, 9.726, 8.898], [2.768, 0.437, 10.246], [9.538, 2.466, 6.943], [2.415, 1.95, 5.258], [5.889, 5.518, 6.579], [6.272, 9.119, 7.582], [7.463, 2.331, 10.835], [10.154, 8.995, 7.879], [3.212, 7.203, 5.105], [2.607, 6.631, 11.229], [9.402, 3.923, 1.553], [0.444, 1.681, 10.029]], "Ta": [[7.32, 0.301, 10.363], [9.25, 1.653, 5.063], [4.415, 10.77, 2.805], [8.842, 4.151, 7.927], [3.862, 7.498, 1.068], [9.156, 6.726, 10.066], [0.857, 6.205, 0.832], [7.253, 6.101, 5.222], [1.597, 8.151, 5.336], [10.532, 10.15, 9.822], [4.252, 1.635, 11.07], [11.03, 4.008, 2.559], [8.054, 10.264, 2.638], [5.816, 8.078, 9.202], [6.024, 2.85, 4.237], [2.008, 3.745, 5.567], [4.502, 5.419, 7.781], [1.104, 1.246, 0.524], [6.336, 4.124, 9.931], [11.167, 2.049, 8.188], [2.651, 10.725, 8.67], [4.216, 6.102, 3.859], [10.062, 7.54, 6.715], [0.598, 9.736, 2.086], [5.779, 10.9, 7.879], [4.073, 0.968, 5.577]], "Ti": [[7.786, 3.255, 1.165]]}}, "structure_relaxed_by_dft": {"cubic_cell_side_angstrom": 11.236, "positions_angstrom": {"Hf": [[7.259, 6.502, 2.013], [0.094, 10.456, 6.814]], "O": [[4.277, 7.262, 8.21], [8.416, 0.178, 4.128], [10.899, 8.935, 5.504], [4.718, 3.816, 8.766], [5.375, 0.905, 9.653], [1.071, 9.733, 9.063], [0.544, 6.75, 6.119], [5.854, 7.137, 4.37], [5.055, 3.28, 11.184], [8.237, 4.969, 9.715], [6.067, 10.232, 3.18], [2.658, 2.315, 0.642], [2.002, 9.488, 6.627], [9.88, 2.804, 3.861], [3.514, 10.651, 4.476], [7.178, 3.339, 8.312], [4.83, 0.545, 1.163], [8.53, 6.719, 0.548], [4.769, 1.392, 3.663], [9.88, 8.533, 10.397], [2.837, 6.58, 2.54], [8.404, 7.529, 5.809], [5.124, 7.933, 11.007], [1.86, 11.204, 1.968], [3.701, 9.209, 1.84], [3.88, 0.497, 7.465], [0.263, 10.638, 0.197], [10.928, 5.933, 2.369], [6.956, 2.502, 2.576], [9.762, 6.19, 8.072], [6.885, 4.751, 0.725], [1.381, 8.947, 3.651], [10.286, 0.225, 8.25], [10.954, 6.06, 10.639], [8.426, 4.905, 6.214], [3.357, 4.509, 4.294], [7.727, 8.4, 2.435], [0.928, 3.225, 7.077], [7.453, 2.477, 5.294], [1.203, 4.357, 1.282], [10.041, 9.999, 2.45], [7.604, 11.151, 1.137], [7.646, 7.57, 9.218], [9.168, 0.069, 10.439], [10.302, 3.564, 9.001], [5.181, 6.482, 1.985], [4.832, 2.703, 5.787], [6.556, 9.85, 10.075], [0.902, 8.157, 1.125], [5.791, 5.898, 9.476], [5.823, 0.155, 6.051], [2.93, 4.938, 6.848], [0.081, 2.142, 1.746], [10.728, 0.596, 5.569], [1.407, 0.68, 7.65], [7.461, 0.408, 8.404], [8.176, 5.747, 3.57], [0.709, 4.18, 4.307], [5.863, 4.709, 3.984], [4.262, 9.721, 8.897], [2.756, 0.434, 10.236], [9.517, 2.478, 6.949], [2.39, 1.939, 5.252], [5.851, 5.552, 6.527], [6.267, 9.101, 7.56], [7.453, 2.329, 10.808], [10.126, 8.996, 7.881], [3.244, 7.21, 5.082], [2.61, 6.567, 11.153], [9.396, 3.904, 1.519], [0.453, 1.724, 10.033]], "Ta": [[7.312, 0.301, 10.367], [9.216, 1.656, 5.071], [4.391, 10.758, 2.78], [8.822, 4.151, 7.925], [3.815, 7.485, 1.029], [9.144, 6.709, 10.07], [0.876, 6.176, 0.828], [7.26, 6.106, 5.191], [1.628, 8.161, 5.347], [10.511, 10.137, 9.822], [4.237, 1.628, 11.04], [11.002, 3.997, 2.565], [8.045, 10.228, 2.65], [5.806, 8.068, 9.192], [6.003, 2.846, 4.227], [2.009, 3.748, 5.567], [4.49, 5.426, 7.769], [1.117, 1.256, 0.535], [6.321, 4.117, 9.912], [11.15, 2.061, 8.19], [2.656, 10.694, 8.645], [4.207, 6.096, 3.819], [10.066, 7.53, 6.705], [0.617, 9.72, 2.074], [5.798, 10.889, 7.867], [4.049, 0.963, 5.563]], "Ti": [[7.773, 3.238, 1.165]]}}, "run_times": ["melt and quench on the learned potential PET-MAD-S 1.6 (with VASP's single points, to correct its pressure), 6 runs (100 to 103 atoms): 3,944 to 8,437 s each on 4 vCPUs (AMD EPYC, Intel Xeon).", "r²SCAN+rVV10 relaxation in VASP, 6 runs (100 to 103 atoms): 637 to 2,252 s each on 16 vCPUs (AMD EPYC, Intel Xeon).", "r²SCAN response to a field in VASP, 4 runs (100 to 103 atoms): 1,394 to 4,091 s each on 16 vCPUs (AMD EPYC, Intel Xeon).", "r²SCAN+rVV10 force constants in VASP, 4 runs (100 to 103 atoms): 551 to 1,047 s each on 16 vCPUs (AMD EPYC, Intel Xeon).", "r²SCAN+rVV10 elastic constants in VASP, 6 runs (100 to 103 atoms): 1,020 to 2,261 s each on 16 vCPUs (AMD EPYC, Intel Xeon).", "HSE06 levels in VASP, 4 runs (100 to 103 atoms): 325 to 398 s each on 16 vCPUs (AMD EPYC, Intel Xeon).", "r²SCAN optical spectrum in VASP, 4 runs (100 to 103 atoms): 547 to 878 s each on 16 vCPUs (AMD EPYC, Intel Xeon)."]}